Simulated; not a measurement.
{"formula": "Sc5Pd2Al4", "space_group": "Pbam", "property": "electric field gradients and quadrupole couplings", "method": {"name": "r²SCAN", "program": "our DFT code", "known_error": "In our tests on 74 crystals, 83 quadrupole couplings of various elements lay typically 10% from the measured ones, and within 25% four times in five, though small ones can be far off."}, "notes": ["The gradients are for atoms at rest. Vzz is the tensor's principal value of largest size. A coupling is the size of eQVzz/h, for the isotope's tabulated quadrupole moment Q (Stone, IAEA, INDC(NDS)-0833, 2021). A site's number counts its element's sites in the structure's order.", "The gradient at Pd is what is left of large parts that cancel. In our repeats of gradients over 0.3 × 10²¹ V/m² that passed our other checks, our DFT code's and VASP's sizes differed by over a quarter at 3 of 36 sites of Pd and 12 of 55 of Pt."], "caution": "Some of these results are doubtful; see the notes after them.", "values": {"sites": {"Sc1": {"Vzz_1e21_V_per_m2": 0.67, "asymmetry": 0.96, "isotope": "45Sc", "quadrupole_coupling_size_MHz": 3.56, "highest_NQR_line_MHz": 0.688}, "Sc2": {"Vzz_1e21_V_per_m2": 1.34, "asymmetry": 0.56, "isotope": "45Sc", "quadrupole_coupling_size_MHz": 7.11, "highest_NQR_line_MHz": 1.47}, "Sc3": {"Vzz_1e21_V_per_m2": 3.37, "asymmetry": 0.02, "isotope": "45Sc", "quadrupole_coupling_size_MHz": 17.9, "highest_NQR_line_MHz": 3.84}, "Pd": {"Vzz_1e21_V_per_m2": 13.0, "asymmetry": 0.44, "isotope": "105Pd", "quadrupole_coupling_size_MHz": 207, "highest_NQR_line_MHz": 60.0}, "Al1": {"Vzz_1e21_V_per_m2": -1.78, "asymmetry": 0.69, "Vzz_axis": "at 12° to its shortest bond (to Pd)", "isotope": "27Al", "quadrupole_coupling_size_MHz": 6.33, "highest_NQR_line_MHz": 1.76}, "Al2": {"Vzz_1e21_V_per_m2": -1.88, "asymmetry": 0.45, "Vzz_axis": "towards a neighbouring Pd", "isotope": "27Al", "quadrupole_coupling_size_MHz": 6.65, "highest_NQR_line_MHz": 1.92}}}, "structure": {"cell": {"a": 7.433, "b": 16.98, "c": 3.286}, "sites": [["Sc", "2a", 0, 0, 0], ["Sc", "4g", 0.1242, 0.4238, 0], ["Sc", "4g", 0.2411, 0.2176, 0], ["Pd", "4h", 0.0302, 0.3062, 0.5], ["Al", "4h", 0.0748, 0.8506, 0.5], ["Al", "4h", 0.2104, 0.5704, 0.5]], "relaxed_in": "r²SCAN", "starting_structure": "a guess, made by putting other elements into another crystal's structure, and relaxing or resizing it with learned potentials"}, "ground_state": {"method": "r²SCAN", "program": "our DFT code", "energy_above_hull_meV_per_atom": 3, "magnetic_order": "none"}, "notes_on_the_results": {"notes": ["By Löwdin's projections, Al1's p orbital along the axis of Vzz holds 0.98 electrons, and the two across it 0.81 each on average; Al2's p orbital along the axis of Vzz holds 0.98 electrons, and the two across it 0.82 each on average. These counts move charge from anions to cations, so they compare only between sites with like neighbours, and to about 0.03 electron. In our tests an imbalance of under 0.2 electron followed the gradient poorly.", "At Sc1, Sc2, Sc3 and Pd, a coarser mesh of k-points may change the gradient by up to a quarter, or by 0.04 × 10²¹ V/m² where it is small.", "Where the asymmetry is near 1, Vzz's sign and axis say little."]}, "run_times": {"this_property": ["Our DFT code, r²SCAN single point with electric field gradients, 2 runs (22 atoms): 14 s (220 k-points) and 25 s (462 k-points) on 16 vCPUs (AMD EPYC).", "Our DFT code, r²SCAN single point (22 atoms, 220 k-points): 22 s on 16 vCPUs (AMD EPYC).", "Together these used 16 vCPU-minutes."]}}